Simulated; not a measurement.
{"formula": "ZrFe2", "space_group": "Fd-3m", "property": "relaxed structure and ground state", "method": {"name": "MS2", "program": "VASP 6.6.1", "in_general": "The crystal is relaxed with density functional theory in VASP, a plane-wave PAW code, using MS2, a meta-GGA functional, with spin. DFT starts from a learned potential's guess (PET-MAD or PET-OMat) where that lies near the starting structure, and from the starting structure too where the guess goes far. A few collinear magnetic orders are tried wherever a moment survives, and the relaxation keeps the starting symmetry unless such an order lowers it. All this is at 0 K, for perfectly ordered crystals, without zero-point energy, spin–orbit coupling, a Hubbard U or long-range dispersion forces. VASP gives the energies, forces and stresses, and our own optimiser moves the atoms and the cell, with the stress corrected for the finite cutoff. In our tests, runs on one structure settled in states up to 0.17 eV per atom apart, and volumes were up to 8% too small.", "caveats": ["In our tests on magnetic metals, MS2's runs in VASP on one structure settled in states up to 0.17 eV per atom apart."]}, "structure": {"origin_choice": 2, "cell": {"a": 6.978}, "sites": [["Zr", "8a", 0.125, 0.125, 0.125], ["Fe", "16d", 0.5, 0.5, 0.5]], "relaxed_in": "MS2", "starting_structure": "a measured one from the Crystallography Open Database", "before_relaxation": {"space_group": "Fd-3m", "origin_choice": 2, "cell": {"a": 7.087}, "sites": [["Zr", "8a", 0.125, 0.125, 0.125], ["Fe", "16d", 0.5, 0.5, 0.5]]}}, "values": {"volume_Å3_per_atom": 14.16, "density_g_per_cm3": 7.93, "formation_energy_eV_per_atom": -0.224, "band_gap_eV": 0.0, "magnetic_order": "ferromagnetic", "net_spin_moment_μB_per_formula_unit": 3.11, "largest_atomic_spin_moment_μB": 1.94}, "measured": ["Measured at an unlisted temperature: a = 7.087 Å (Brückner et al., Physica Status Solidi 23, 475, 1967; COD 1523305). The relaxed volume is 4.5% smaller."], "notes_on_the_results": {"notes": ["Relaxed ZrFe₂: space group Fd-3m, 6 atoms in the primitive cell, 14.16 Å³ per atom, 7.93 g/cm³", "Neighbours: Zr has 12 Fe at 2.89 Å and 4 Zr at 3.02 Å. Fe has 6 Fe at 2.47 Å and 6 Zr at 2.89 Å [icosahedron].", "Formation energy: −0.224 eV per atom, from hcp Zr (space group P6_3/mmc) and ferromagnetic bcc Fe (space group Im-3m).", "Magnetism: ferromagnetic, with a net moment of 3.11 μB per formula unit (μ₀M = 0.853 T). The moments within atomic spheres, whose radii are about 0.4 of each atom's shortest bond and so grow with it, are Zr −0.43, Fe 1.94 μB. The opposed moments on Zr are too small to count in the order's name, and over 0.5 μB they would make it ferrimagnetic.", "This is the lowest state found from 11 collinear starts (one more did not converge). On the structure relaxed from parallel spins, rougher runs with fewer k-points give the states these energies in meV per Fe, by the share of Fe–Fe pairs that are opposed: parallel, 0; 1/4 at 2.47 Å and half at 4.27 Å, +88; 2/3 at 2.47 Å and 2/3 at 4.27 Å (1.2 μB on Fe), +116; 1/3 at 2.47 Å and 2/3 at 4.27 Å, +139. With each relaxed and with the full k-points, the best other state lies 79 meV per Fe higher. The list leaves out further states, from +238 up.", "Band gap (MS2): none, so it is a metal. The density of states at the Fermi level, averaged over about 0.1 eV, is 0.65 per eV per atom. Its spin polarisation is 5%, in favour of the majority spin."]}, "run_times": {"this_calculation": ["VASP, MS2 single point, 14 runs: from 3.4 min (6 atoms, 4×4×4 k-mesh, spin-polarised, light settings) to 1.8 h (12 atoms, 216 k-points, spin-polarised, light settings) on 4 vCPUs, summing to 5.8 h.", "VASP, MS2 single point, 2 runs (12 atoms, 256 k-points, spin-polarised): 18 min (light settings) and 32 min on 16 vCPUs (AMD EPYC).", "The learned potential PET-OMat, finite-difference Hessian to precondition DFT's relaxation, 4 runs: from 8 s to 13 s (both of those: 12 atoms) on 4 vCPUs (AMD EPYC), summing to 38 s.", "VASP, MS2 relaxation, 4 runs (spin-polarised): from 9.6 min (6 atoms, 6×6×6 k-mesh, 3 steps) to 3.4 h (12 atoms, 108 k-points, 10 steps) on 16 vCPUs (AMD EPYC), summing to 5.2 h.", "VASP, MS2 single point, with its SCF unconverged, 2 runs (12 atoms, 108 k-points, spin-polarised, light settings): 5.9 h each on 4 vCPUs (AMD EPYC).", "VASP, check of an input that wasn't run, unfinished: 2 s on 4 vCPUs (AMD EPYC).", "VASP, MS2 single point with band energies (6 atoms, 8×8×8 k-mesh, bands at 68 k-points, spin-polarised): 7.3 min on 16 vCPUs (AMD EPYC).", "Together these used 169 vCPU-hours."]}}